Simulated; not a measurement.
{"formula": "Cs2Sn(IO3)6", "space_group": "R-3", "property": "band gap under pressure", "method": {"name": "r²SCAN, from cells of slightly less and more volume with the shape and atoms relaxed, at 0 K", "program": "dft", "known_error": "In our tests of r²SCAN on nine mostly stiff crystals without moments, the gap's dE/d ln V was on average 1.0 eV from the measured one and its dE/dP 7 meV per GPa, though a soft crystal's error per GPa can be many times that."}, "notes": ["The slopes leave out spin–orbit coupling, which can change them.", "The remaining notes are on the crystal's structure and ground state.", "The gap in r²SCAN is typically 20 to 30% too narrow, by our tests."], "caution": "Some of these results are doubtful; see the notes after them.", "values": {"gap_slope_with_pressure_meV_per_GPa": -77.6, "gap_slope_with_log_volume_eV": 1.94, "least_direct_gap_slope_with_log_volume_eV": -0.34, "hydrostatic_bulk_modulus_GPa": 25.0}, "structure": {"cell": {"a": 11.768, "c": 11.804}, "sites": [["Cs", "6c", 0, 0, 0.3385], ["Sn", "3a", 0, 0, 0], ["I", "18f", 0.0227, 0.4065, 0.7766], ["O", "18f", 0.0348, 0.5738, 0.3598], ["O", "18f", 0.0557, 0.1544, 0.1094], ["O", "18f", 0.0594, 0.5375, 0.13]], "relaxed_in": "r²SCAN", "starting_structure": "a calculated one from the Materials Cloud three-dimensional crystals database, as copied in the data set Massive Atomic Diversity"}, "ground_state": {"method": "r²SCAN", "program": "dft", "energy_above_hull_meV_per_atom": 0, "band_gap_eV": 3.74, "band_gap_with_spin_orbit_eV": 3.69, "magnetic_order": "none"}, "notes_on_the_results": {"notes": ["With 2% less and more volume (steps of 0.02 in ln V), and the shape and atoms relaxed, the pressure changes by +0.54 and −0.47 GPa, which is a bulk modulus of 25.0 GPa. Each 1% of volume changes a by 0.28% and c by 0.44%.", "The r²SCAN gap changes by −39 meV when squeezed and by +39 meV when stretched, so dE/d ln V is 1.94 eV and dE/dP is −77.6 meV per GPa.", "The least direct gap changes by +6 meV when squeezed and by −7 meV when stretched, so its dE/d ln V is −0.34 eV and its dE/dP is 13.5 meV per GPa.", "A slope of under 1 eV in the volume is within the method's error, so even its sign is unsure."]}, "run_times": {"this_property": ["r²SCAN relaxation in a fixed cell, 5 runs (27 atoms, 100 k-points): from 16 s (1 step) to 43 s (9 steps) on 16 vCPUs (AMD EPYC), summing to 2.4 min.", "r²SCAN single point with band energies, 3 runs (27 atoms, 3×3×3 k-mesh, bands at 31 k-points): 8 to 12 s each on 16 vCPUs (AMD EPYC), summing to 31 s.", "Together these used 47 vCPU-minutes."]}}